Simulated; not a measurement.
{"material": "Ca(001) on Mo₂C(101) (ζ-Fe₂N structure)", "family": "metal films on conducting carbides and nitrides", "design": {"metal": "Ca(001)", "substrate": "Mo2C(101)"}, "interface": "Ca(001) on Mo₂C(101) (ζ-Fe₂N structure)", "metal_structure": "fcc", "model": "A clean film on a clean face, at 0 K. It is strained to a common cell with at least six of its atoms to a layer, and never to a smaller one or a multiple of that, even where the two lattices match, so it usually meets the face at many different sites. The work of adhesion is the work to part them, or twice the metal's surface energy if that is less. The contact angle follows from it by the Young–Dupré equation.", "method": "r²SCAN+rVV10 with PAW, in the DFT code. The learned potential PET-MAD searched for the face's reconstruction and the film's placing, and DFT relaxed the lowest that it found, with the ceramic's lower half held and the film's outer layers rigid. There is no dipole correction. The search had left different reconstructions on the slab's top and its underside, and the film was laid on each. The first is the top's, and the second is the underside's, copied to the top. The work is counted from the more stable interface, which is the second, to the lower of the two bare slabs and of the two free films. The structures, the distances and the work before the sides relax are that interface's. The ceramic's surface energy is that of a slab with the lower of those two reconstructions on both sides, by r²SCAN+rVV10, with its own PAW datasets and a smooth cutoff centred on 450 eV. Each material's crystal, the ceramic's surface energy and the metal's were calculated once beforehand, and aren't among this design's timed runs. The crystals are from the DFT code, and a surface energy whose method isn't given above is from the DFT code.", "check_against_measurements": {"summary": "The work of adhesion was compared with published wetting, mostly read at second hand (Samsonov 1980, Xiao 1996, Nicholas 1998, Frage 2002, and others). Nearly all is of liquid drops, whose works were divided by 0.78, the median ratio of the liquids' measured tensions to the calculated surface energies. Only six pairs on these crystals were scored, too few for a verdict. Changes between Ag, Cu, Co and Ni on TiN were 0.89 J/m² off, against 1.68 for predicting none. The one change of substrate was 2.7 J/m² off, against a single doubtful angle for Co on ZrN, so the least change is supported only for a change of metal. On TiN and TiC, Ag, Cu, Co and Sn came out 0.5 to 1.2 J/m² too high. Pairs that reacted in the laboratory or were disputed were left out, though some are allowed here, such as Co on TiC. The angle was not scored, and the height is unchecked. Those six are all on the rock salt structure. Two that were found later, Cu on Mo₂C and Ag on Ti₂SnC, were missed by 0.1 and 0.2 J/m². The second was calculated to wet fully, so its value is just twice silver's surface energy. The other structures are unchecked, as are films of Sb, Bi and compounds.", "properties": {"work of adhesion": {"bar": "missed, with an error in a change of 1.30 J/m² where at most 0.45 was allowed, on 4 independent changes where 8 were needed", "least_change_taken_as_resolved": "1.5 J/m²"}}}, "caution": "Some of these results are doubtful; see the notes after them.", "work_of_adhesion_J_per_m2": 1.1, "work_to_part_J_per_m2": 2.19, "work_to_part_before_sides_relax_J_per_m2": 2.45, "work_to_part_by_PET_MAD_J_per_m2": 1.99, "given_back_as_sides_relax_J_per_m2": {"film": 0.18, "ceramic": 0.08}, "contact_angle_degrees": 0, "metal_surface_energy_J_per_m2": 0.55, "ceramic_surface_energy_mean_of_both_faces_J_per_m2": 3.02, "first_layer_above_highest_ceramic_atom_angstrom": 1.97, "first_layer_to_nearest_ceramic_atom": {"Ca–Mo": {"least_angstrom": 2.85, "mean_angstrom": 3.13, "film_atoms": 8, "film_atoms_near_the_least": 4, "near_means_within_angstrom": 0.35}, "Ca–C": {"least_angstrom": 2.41, "mean_angstrom": 2.49, "film_atoms": 8, "film_atoms_near_the_least": 8, "near_means_within_angstrom": 0.35}}, "in_the_top_angstrom_of_a_cell_of_the_bare_face": "4 Mo and 3 C, for the reconstruction under the film", "area_angstrom2": 127.2, "film_principal_strains": [0.0634, -0.0286], "angle_as_laid_between_film_shortest_in_plane_bond_and_face_shortest_repeat_degrees": 24.9, "k_mesh": [3, 2, 1], "crystals": ["Mo₂C is indexed in Pbcn, with a = 4.718 Å, b = 6.040 Å, c = 5.197 Å, as DFT relaxed it. It started from the Materials Project's entry mp-1552, which PET-MAD relaxed first."], "structure_relaxed_by_PET_MAD": {"cell_angstrom": [[-7.02, 6.04, 0.0], [-7.02, -12.08, 0.0], [0.0, 0.0, 30.742]], "elements": ["Mo", "Mo", "Mo", "Mo", "Mo", "Mo", "C", "C", "C", "C", "C", "C", "Mo", "Mo", "Mo", "Mo", "Mo", "Mo", "Mo", "Mo", "Mo", "Mo", "Mo", "Mo", "C", "C", "C", "C", "C", "C", "Mo", "Mo", "Mo", "Mo", "Mo", "Mo", "Mo", "Mo", "Mo", "Mo", "Mo", "Mo", "C", "C", "C", "C", "C", "C", "Mo", "Mo", "Mo", "Mo", "Mo", "Mo", "Mo", "Mo", "Mo", "Mo", "Mo", "Mo", "C", "C", "C", "C", "C", "C", "Mo", "Mo", "Mo", "Mo", "Mo", "Mo", "Mo", "Mo", "Mo", "Mo", "Mo", "Mo", "C", "C", "C", "C", "C", "C", "Mo", "Mo", "Mo", "Mo", "Mo", "Mo", "Mo", "Mo", "Mo", "Mo", "Mo", "Mo", "C", "C", "C", "C", "C", "C", "Mo", "Mo", "Mo", "Mo", "Mo", "Mo", "Ca", "Ca", "Ca", "Ca", "Ca", "Ca", "Ca", "Ca", "Ca", "Ca", "Ca", "Ca", "Ca", "Ca", "Ca", "Ca", "Ca", "Ca", "Ca", "Ca", "Ca", "Ca", "Ca", "Ca", "Ca", "Ca", "Ca", "Ca", "Ca", "Ca", "Ca", "Ca"], "positions_angstrom": [[-6.094, -8.302, 5.5], [-6.094, 3.778, 5.5], [-6.094, -2.262, 5.5], [-13.255, -5.281, 5.655], [-6.236, 0.759, 5.655], [-6.236, -5.281, 5.655], [-8.303, -5.338, 5.688], [-1.283, 0.702, 5.688], [-8.303, 0.702, 5.688], [-11.748, -3.767, 5.515], [-4.729, 2.273, 5.515], [-4.729, -3.767, 5.515], [-10.371, -5.283, 6.053], [-3.352, 0.756, 6.053], [-3.352, -5.283, 6.053], [-10.419, -2.264, 6.266], [-10.419, -8.304, 6.266], [-3.399, -2.264, 6.266], [-8.244, -3.729, 7.119], [-8.244, -9.769, 7.119], [-8.244, 2.31, 7.119], [-8.212, -0.7, 7.238], [-8.212, -6.74, 7.238], [-1.192, -0.7, 7.238], [-4.725, -6.781, 5.513], [-11.745, -6.781, 5.513], [-4.725, -0.741, 5.513], [-6.771, -8.296, 7.381], [-6.771, 3.784, 7.381], [-6.771, -2.256, 7.381], [-5.303, -6.77, 7.677], [-12.323, -6.77, 7.677], [-5.303, -0.73, 7.677], [-12.329, -3.798, 7.677], [-5.309, 2.242, 7.677], [-5.309, -3.798, 7.677], [-10.127, -2.226, 8.815], [-10.127, -8.266, 8.815], [-3.107, -2.226, 8.815], [-10.096, -5.324, 8.804], [-3.076, 0.716, 8.804], [-10.096, 0.716, 8.804], [-12.168, -5.301, 9.147], [-5.149, 0.739, 9.147], [-5.149, -5.301, 9.147], [-8.659, -3.759, 9.147], [-8.659, -9.799, 9.147], [-8.659, 2.281, 9.147], [-7.227, -5.304, 9.407], [-7.227, -11.344, 9.407], [-7.227, 0.736, 9.407], [-7.194, -2.284, 9.443], [-7.194, -8.324, 9.443], [-7.194, 3.756, 9.443], [-12.013, -3.742, 10.566], [-4.988, 2.286, 10.587], [-5.005, -3.757, 10.591], [-4.981, -6.758, 10.619], [-11.992, -6.766, 10.612], [-4.971, -0.726, 10.61], [-7.086, -0.751, 10.859], [-7.09, -6.79, 10.858], [-7.081, 5.285, 10.858], [-10.57, -2.248, 10.907], [-10.565, -8.302, 10.913], [-3.556, -2.273, 10.904], [-9.17, -0.706, 11.232], [-9.173, -6.754, 11.231], [-2.143, -0.732, 11.216], [-9.128, -3.763, 11.203], [-9.131, -9.833, 11.202], [-9.136, 2.241, 11.2], [-6.918, -8.282, 12.316], [-6.894, 3.778, 12.306], [-6.932, -2.251, 12.303], [-6.923, -11.316, 12.283], [-6.901, 0.761, 12.301], [-6.908, -5.301, 12.327], [-7.478, -5.282, 14.442], [-7.508, -11.322, 14.542], [-7.437, 0.749, 14.493], [-12.473, -3.762, 12.617], [-5.443, 2.256, 12.67], [-5.473, -3.778, 12.666], [-11.01, -5.297, 12.863], [-3.978, 0.737, 12.861], [-4.041, -5.316, 12.918], [-11.016, -2.261, 12.945], [-10.998, -8.333, 12.955], [-3.957, -2.328, 12.947], [-8.839, -3.761, 13.84], [-8.823, -9.803, 13.888], [-8.799, 2.255, 13.831], [-8.84, -0.73, 14.016], [-8.856, -6.798, 14.034], [-1.816, -0.761, 13.982], [-3.861, -6.762, 14.463], [-10.903, -6.721, 14.368], [-3.838, -0.77, 14.363], [-7.497, -2.22, 14.558], [-7.446, -8.317, 14.471], [-7.441, 3.774, 14.436], [-5.947, -6.806, 14.542], [-12.979, -6.751, 14.395], [-5.886, -0.753, 14.343], [-6.039, -9.858, 14.494], [-6.054, 2.249, 14.59], [-6.139, -3.735, 14.549], [-8.021, 3.655, 16.816], [-7.334, -0.532, 16.853], [-3.854, -4.93, 16.242], [-10.681, -2.441, 16.283], [-7.964, -5.31, 16.852], [-7.465, -9.126, 16.895], [-11.079, -7.759, 16.54], [-3.616, 0.67, 16.314], [-0.603, 0.024, 19.72], [-5.729, 2.154, 19.57], [-4.08, -1.682, 19.571], [-9.291, 0.766, 19.818], [-7.674, -2.995, 19.846], [-5.721, -6.825, 19.586], [-11.112, -4.622, 19.6], [-9.318, -8.257, 19.91], [-8.45, 3.374, 22.468], [-6.695, -0.4, 22.468], [-4.94, -4.175, 22.468], [-10.205, -1.91, 22.468], [-8.45, -5.685, 22.468], [-6.695, -9.46, 22.468], [-11.96, -7.195, 22.468], [-3.185, 1.11, 22.468], [-0.553, -0.023, 25.242], [-5.817, 2.242, 25.242], [-4.062, -1.533, 25.242], [-9.327, 0.732, 25.242], [-7.572, -3.043, 25.242], [-5.817, -6.818, 25.242], [-11.082, -4.553, 25.242], [-9.327, -8.328, 25.242]]}, "structure_relaxed_by_DFT": {"cell_angstrom": [[-7.02, 6.04, 0.0], [-7.02, -12.08, 0.0], [0.0, 0.0, 30.742]], "elements": ["Mo", "Mo", "Mo", "Mo", "Mo", "Mo", "C", "C", "C", "C", "C", "C", "Mo", "Mo", "Mo", "Mo", "Mo", "Mo", "Mo", "Mo", "Mo", "Mo", "Mo", "Mo", "C", "C", "C", "C", "C", "C", "Mo", "Mo", "Mo", "Mo", "Mo", "Mo", "Mo", "Mo", "Mo", "Mo", "Mo", "Mo", "C", "C", "C", "C", "C", "C", "Mo", "Mo", "Mo", "Mo", "Mo", "Mo", "Mo", "Mo", "Mo", "Mo", "Mo", "Mo", "C", "C", "C", "C", "C", "C", "Mo", "Mo", "Mo", "Mo", "Mo", "Mo", "Mo", "Mo", "Mo", "Mo", "Mo", "Mo", "C", "C", "C", "C", "C", "C", "Mo", "Mo", "Mo", "Mo", "Mo", "Mo", "Mo", "Mo", "Mo", "Mo", "Mo", "Mo", "C", "C", "C", "C", "C", "C", "Mo", "Mo", "Mo", "Mo", "Mo", "Mo", "Ca", "Ca", "Ca", "Ca", "Ca", "Ca", "Ca", "Ca", "Ca", "Ca", "Ca", "Ca", "Ca", "Ca", "Ca", "Ca", "Ca", "Ca", "Ca", "Ca", "Ca", "Ca", "Ca", "Ca", "Ca", "Ca", "Ca", "Ca", "Ca", "Ca", "Ca", "Ca"], "positions_angstrom": [[-6.094, -8.302, 5.5], [-6.094, 3.778, 5.5], [-6.094, -2.262, 5.5], [-13.255, -5.281, 5.655], [-6.236, 0.759, 5.655], [-6.236, -5.281, 5.655], [-8.303, -5.338, 5.688], [-1.283, 0.702, 5.688], [-8.303, 0.702, 5.688], [-11.748, -3.767, 5.515], [-4.729, 2.273, 5.515], [-4.729, -3.767, 5.515], [-10.371, -5.283, 6.053], [-3.352, 0.756, 6.053], [-3.352, -5.283, 6.053], [-10.419, -2.264, 6.266], [-10.419, -8.304, 6.266], [-3.399, -2.264, 6.266], [-8.244, -3.729, 7.119], [-8.244, -9.769, 7.119], [-8.244, 2.31, 7.119], [-8.212, -0.7, 7.238], [-8.212, -6.74, 7.238], [-1.192, -0.7, 7.238], [-4.725, -6.781, 5.513], [-11.745, -6.781, 5.513], [-4.725, -0.741, 5.513], [-6.771, -8.296, 7.381], [-6.771, 3.784, 7.381], [-6.771, -2.256, 7.381], [-5.303, -6.77, 7.677], [-12.323, -6.77, 7.677], [-5.303, -0.73, 7.677], [-12.329, -3.798, 7.677], [-5.309, 2.242, 7.677], [-5.309, -3.798, 7.677], [-10.127, -2.226, 8.815], [-10.127, -8.266, 8.815], [-3.107, -2.226, 8.815], [-10.096, -5.324, 8.804], [-3.076, 0.716, 8.804], [-10.096, 0.716, 8.804], [-12.168, -5.301, 9.147], [-5.149, 0.739, 9.147], [-5.149, -5.301, 9.147], [-8.659, -3.759, 9.147], [-8.659, -9.799, 9.147], [-8.659, 2.281, 9.147], [-7.227, -5.304, 9.407], [-7.227, -11.344, 9.407], [-7.227, 0.736, 9.407], [-7.194, -2.284, 9.443], [-7.194, -8.324, 9.443], [-7.194, 3.756, 9.443], [-12.044, -3.72, 10.548], [-5.022, 2.304, 10.581], [-5.038, -3.739, 10.585], [-4.986, -6.755, 10.624], [-11.997, -6.762, 10.618], [-4.979, -0.719, 10.622], [-7.09, -0.748, 10.864], [-7.09, -6.788, 10.864], [-7.086, 5.288, 10.864], [-10.566, -2.261, 10.903], [-10.568, -8.315, 10.919], [-3.558, -2.283, 10.908], [-9.162, -0.706, 11.215], [-9.16, -6.761, 11.213], [-2.138, -0.728, 11.214], [-9.11, -3.793, 11.216], [-9.107, -9.855, 11.224], [-9.109, 2.22, 11.223], [-6.925, -8.293, 12.32], [-6.91, 3.779, 12.315], [-6.949, -2.245, 12.324], [-6.939, -11.326, 12.309], [-6.927, 0.758, 12.32], [-6.937, -5.298, 12.336], [-7.52, -5.286, 14.423], [-7.504, -11.309, 14.548], [-7.472, 0.761, 14.469], [-12.49, -3.772, 12.586], [-5.467, 2.259, 12.664], [-5.5, -3.777, 12.663], [-11.04, -5.324, 12.776], [-4.029, 0.716, 12.796], [-4.077, -5.334, 12.85], [-11.036, -2.269, 12.923], [-11.021, -8.344, 12.94], [-3.99, -2.336, 12.937], [-8.886, -3.747, 13.795], [-8.862, -9.801, 13.831], [-8.853, 2.278, 13.804], [-8.861, -0.718, 13.953], [-8.876, -6.81, 13.978], [-1.838, -0.733, 13.924], [-3.876, -6.717, 14.464], [-10.924, -6.638, 14.366], [-3.842, -0.764, 14.381], [-7.554, -2.217, 14.568], [-7.458, -8.325, 14.468], [-7.478, 3.778, 14.415], [-5.977, -6.803, 14.498], [-13.023, -6.754, 14.392], [-5.905, -0.783, 14.34], [-6.033, -9.844, 14.482], [-6.086, 2.248, 14.596], [-6.186, -3.724, 14.56], [-8.049, 3.696, 16.778], [-7.396, -0.383, 16.804], [-3.878, -4.89, 16.214], [-10.63, -2.404, 16.245], [-7.984, -5.402, 16.811], [-7.527, -9.287, 16.847], [-11.054, -7.733, 16.504], [-3.645, 0.685, 16.303], [-0.692, 0.023, 19.64], [-5.731, 2.181, 19.429], [-4.176, -1.708, 19.393], [-9.308, 0.801, 19.719], [-7.723, -3.004, 19.654], [-5.702, -6.864, 19.454], [-11.204, -4.66, 19.413], [-9.313, -8.244, 19.794], [-8.478, 3.374, 22.306], [-6.724, -0.4, 22.306], [-4.969, -4.176, 22.306], [-10.233, -1.91, 22.306], [-8.478, -5.686, 22.306], [-6.724, -9.46, 22.306], [-11.988, -7.196, 22.306], [-3.214, 1.11, 22.306], [-0.581, -0.023, 25.08], [-5.846, 2.242, 25.08], [-4.091, -1.533, 25.08], [-9.356, 0.732, 25.08], [-7.601, -3.043, 25.08], [-5.846, -6.818, 25.08], [-11.111, -4.553, 25.08], [-9.356, -8.328, 25.08]]}, "work_of_adhesion_is_capped": "The calculated work to part is larger than the metal's own work of cohesion, so the work of adhesion is the latter. The work to part is the interface's, and a margin of under about 0.1 J/m² doesn't settle which would break first.", "notes_on_the_results": {"warnings": ["The first layer's atoms have moved sideways against one another by 0.8 Å in rms, so that layer has turned or rearranged under the rest of the film, and the results are for that structure. In PET-MAD this placing takes 1.99 J/m² to part, against a median of 1.98 for all 16.", "The face's reconstructions come from short searches, so the film or the bare face may prefer yet another."]}, "run_times": ["search of a film's placings with PET-MAD (140 atoms): 91 s on 16 vCPUs (AMD EPYC).", "r²SCAN+rVV10 relaxation of a slab, 5 runs (32 to 140 atoms): 34 to 582 s each on 16 vCPUs (AMD EPYC, Intel Xeon).", "r²SCAN+rVV10 single point of a bare slab, 2 runs (108 atoms): 84 to 138 s each on 16 vCPUs (Intel Xeon).", "r²SCAN+rVV10 single point of a bare film in the DFT code, 2 runs (32 atoms): 26 to 44 s each on 16 vCPUs (Intel Xeon).", "r²SCAN+rVV10 single point of a joined cell, 2 runs (140 atoms): 198 to 227 s each on 16 vCPUs (Intel Xeon).", "search of a film's placings with PET-MAD (140 atoms): 114 s on 16 vCPUs (AMD EPYC).", "r²SCAN+rVV10 relaxation of a joined cell (140 atoms): 432 s on 16 vCPUs (AMD EPYC).", "r²SCAN+rVV10 relaxation of a bare slab, 2 runs (108 atoms): 440 to 524 s each on 16 vCPUs (Intel Xeon).", "r²SCAN+rVV10 relaxation of a bare film in the DFT code, 2 runs (32 atoms): 83 to 377 s each on 16 vCPUs (Intel Xeon)."]}